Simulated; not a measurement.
{"formula": "KPbCuCl4", "space_group": "P2_1/m", "property": "electric field gradients and quadrupole couplings", "method": {"name": "r²SCAN+rVV10", "program": "dft", "known_error": "In our tests on 74 crystals, 83 quadrupole couplings of various elements lay typically 10% from the measured ones, and within 25% four times in five, though small ones can be far off."}, "notes": ["The gradients are for atoms at rest. Vzz is the tensor's principal value of largest size. A coupling is the size of eQVzz/h, for the isotope's tabulated quadrupole moment Q (Stone, IAEA, INDC(NDS)-0833, 2021). A site's number counts its element's sites in the structure's order.", "Spin–orbit coupling is left out, which can move the gradients at and beside Pb. In our tests it moved some heavy elements' by next to nothing, and Bi's in Bi₂Se₃ by over half.", "We haven't compared a gradient at Pb with measurement, so the known error doesn't cover it.", "The remaining notes are on the crystal's structure and ground state.", "r²SCAN binds monovalent Cu in halides too weakly against divalent Cu and the metal, by 0.3 to 0.5 eV for each Cu atom in our tests against measurement. So it makes the real CuCl, CuBr and CuI unstable, and halides with less Cu too stable.", "r²SCAN+rVV10 puts Cu's and Ag's filled d levels too high, so such a compound's gap is typically 1 to 2 eV too narrow, and can close.", "With spin–orbit coupling a gap in r²SCAN+rVV10 is usually too narrow, so it needn't be nearer the real one than the gap without."], "values": {"sites": {"K": {"Vzz_1e21_V_per_m2": -1.07, "asymmetry": 0.2, "isotope": "39K", "quadrupole_coupling_size_MHz": 1.56, "highest_NQR_line_MHz": 0.786}, "Pb": {"Vzz_1e21_V_per_m2": 16.6, "asymmetry": 0.39}, "Cu": {"Vzz_1e21_V_per_m2": -2.67, "asymmetry": 0.74, "Vzz_axis": "along c", "isotope": "63Cu", "quadrupole_coupling_size_MHz": 14.2, "highest_NQR_line_MHz": 7.74}, "Cl1": {"Vzz_1e21_V_per_m2": 8.47, "asymmetry": 0.42, "isotope": "35Cl", "quadrupole_coupling_size_MHz": 16.7, "highest_NQR_line_MHz": 8.61}, "Cl2": {"Vzz_1e21_V_per_m2": 7.16, "asymmetry": 0.05, "isotope": "35Cl", "quadrupole_coupling_size_MHz": 14.1, "highest_NQR_line_MHz": 7.07}, "Cl3": {"Vzz_1e21_V_per_m2": -1.46, "asymmetry": 0.68, "isotope": "35Cl", "quadrupole_coupling_size_MHz": 2.89, "highest_NQR_line_MHz": 1.55}}}, "structure": {"cell": {"a": 6.368, "b": 6.775, "c": 8.672, "beta": 109.84}, "sites": [["K", "2e", 0.2663, 0.25, 0.445], ["Pb", "2e", 0.2682, 0.25, 0.9405], ["Cu", "2e", 0.7744, 0.25, 0.8236], ["Cl", "2e", 0.9009, 0.25, 0.6145], ["Cl", "2e", 0.9211, 0.25, 0.0978], ["Cl", "4f", 0.4942, 0.5035, 0.7705]], "relaxed_in": "r²SCAN+rVV10", "starting_structure": "a calculated one from the Alexandria database"}, "ground_state": {"method": "r²SCAN+rVV10", "program": "dft", "energy_above_hull_meV_per_atom": 32, "magnetic_order": "none"}, "notes_on_the_results": {"notes": ["By Löwdin's projections, Cu's d orbitals hold 9.82 electrons, and dxy + dx²−y² − (dxz + dyz)/2 − dz² is +0.07, with z along the axis of Vzz. These counts move charge from anions to cations, so they compare only between sites with like neighbours, and to about 0.03 electron. A positive imbalance makes Vzz more positive, but uneven p orbitals, which aren't counted, often outweigh it."]}, "run_times": {"this_property": ["r²SCAN+rVV10 single point with electric field gradients (14 atoms, 120 k-points): 22 s on 16 vCPUs (Intel Xeon).", "r²SCAN+rVV10 single point (14 atoms, 120 k-points): 20 s on 16 vCPUs (Intel Xeon).", "Together these used 11 vCPU-minutes."]}}